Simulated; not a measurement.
{"formula": "Ba3CaNb2O9", "space_group": "P-3m1", "property": "orbital make-up of the electronic states", "method": {"name": "r²SCAN, with Löwdin's projections of the states", "program": "our DFT code", "known_error": "In our tests on 61 crystals, our DFT code and VASP agreed within 0.05 eV on a centre and 1 point on a share nine times in ten, but another choice of orbitals often changes a share by 10 to 60% of itself, and typically moves a centre by 0.1 eV, or by 0.3 for an early metal's d and 0.7 for a metal's p."}, "notes": ["Our DFT code projects the states on free atoms' orbitals, made orthogonal by Löwdin's method, and our own script averages over energy, so counts and shares are approximate.", "A shell's centre is the mean energy of the middle 80% of its filled states, over all its element's atoms, and its marks are the means around their 10% and 90% points. Its count includes its share of the bonds, so a formally empty shell has one too.", "What a shell has below the lowest energy that is counted, as in the 2s bands of N, O and F, is left out, so its count can be short.", "Energies are from the valence-band top, and states are counted down to −12 eV, or −17 for Ba 5p. A shell may have gaps between its marks, so its centre is a mean and needn't be a level. Weight in a distant band can pull a mark far out, and the centre too.", "The shares of the highest filled and the lowest empty state are means over any states that are degenerate with them. Those within 0.3 eV can differ, since a flatter band nearby can outweigh that state.", "The rest of the states lies in shells that aren't named, such as most elements' outer s, or in no orbital, as between the atoms. Most metals' empty p shells aren't projected on, so their neighbours' counts and shares take in part of that weight.", "The empty d shells of Ba and Ca are projected on for the shares, and not for the counts.", "The d shells of Ba and Ca are wide enough to take in part of the neighbours' states, so their weight in the filled states can be too high.", "These states are calculated without spin–orbit coupling, which would split Ba 5p.", "The remaining notes are on the crystal's structure and ground state.", "In a wide-gap oxide of Ti, V, Nb, Ta, Mo or W, the gap in r²SCAN is typically 0 to 15% below the measured edge of absorption, by our tests."], "values": {"filled_shells": {"Ba 5p": {"electrons_per_atom": 5.9, "centre_eV": -10.7, "lower_mark_eV": -11.0, "upper_mark_eV": -9.8}, "Nb 4d": {"electrons_per_atom": 2.6, "centre_eV": -3.22, "lower_mark_eV": -4.2, "upper_mark_eV": -2.5}, "O 2p": {"electrons_per_atom": 5.1, "centre_eV": -1.74, "lower_mark_eV": -3.6, "upper_mark_eV": -0.4}}, "shares_within_0.3_eV_of_the_valence_band_top_percent": {"O 2p": 97, "Ba 5d": 2, "the rest": 1}, "shares_within_0.3_eV_of_the_conduction_band_bottom_percent": {"Nb 4d": 70, "O 2p": 12, "Ba 5d": 8, "Ca 3d": 7, "the rest": 4}, "shares_of_the_highest_filled_state_percent": {"O 2p": 99, "the rest": 1}, "shares_of_the_lowest_empty_state_percent": {"Nb 4d": 69, "O 2p": 12, "Ca 3d": 8, "Ba 5d": 7, "the rest": 5}}, "structure": {"cell": {"a": 5.913, "c": 7.303}, "sites": [["Ba", "1a", 0, 0, 0], ["Ba", "2d", "1/3", "2/3", 0.3271], ["Ca", "1b", 0, 0, 0.5], ["Nb", "2d", "1/3", "2/3", 0.8295], ["O", "3e", 0.5, 0, 0], ["O", "6i", 0.177, 0.823, 0.6867]], "relaxed_in": "r²SCAN", "starting_structure": "a calculated one from the Materials Project"}, "ground_state": {"method": "r²SCAN", "program": "our DFT code", "energy_above_hull_meV_per_atom": 0, "magnetic_order": "none"}, "notes_on_the_results": {"notes": ["The highest energy at which Ba 5p holds most of the states is −10.27 eV, and the next band begins 6.00 eV above that."]}, "run_times": {"this_property": ["Our DFT code, r²SCAN single point with density of states, 2 runs (15 atoms, 100 k-points, 968-point k-mesh for the density of states): 15 to 16 s each on 16 vCPUs (AMD EPYC).", "Of these, the runs added for the analysis of the shells (methods run: r²SCAN) used 4.0 vCPU-minutes.", "Of these, the runs added for the analysis of the band edges (methods run: r²SCAN) used 4.3 vCPU-minutes.", "A calculation may also rest on runs that weren't added for it."]}}